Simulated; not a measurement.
{"formula": "Ti2VRu", "space_group": "P4/mmm", "property": "altermagnetism and spin splitting", "method": {"name": "r²SCAN", "program": "dft", "known_error": "Its classing of a given order agreed with a second analysis for all 137 antiferromagnets in our tests, so it is as sure as the calculated order and structure."}, "notes": ["In the calculated order, spins are opposed in all of the V–V pairs at 3.11 Å and in none at 4.40 Å. The real crystal's pattern can be another.", "The remaining notes are on the crystal's structure and ground state.", "r²SCAN can give a metal moments that are too large, or that the real one lacks, and can choose the wrong order."], "structure": {"cell": {"a": 3.108, "c": 6.288}, "sites": [["Ti", "2g", 0, 0, 0.2598], ["V", "1c", 0.5, 0.5, 0], ["Ru", "1d", 0.5, 0.5, 0.5]], "relaxed_in": "r²SCAN", "starting_structure": "a calculated one from the Alexandria database"}, "values": {"is_altermagnet": false, "largest_spin_moment_within_a_sphere_μB": 2.08}, "ground_state": {"method": "r²SCAN", "program": "dft", "energy_above_hull_meV_per_atom": 0, "magnetic_order": "antiferromagnetic"}, "notes_on_the_results": {"notes": ["It isn't an altermagnet, since a translation takes one spin's atoms to the other's, which makes the two spins' bands the same at every k-point. None of the orders that were searched is one."]}}